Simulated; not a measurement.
{"formula": "Pd4InSn12", "space_group": "Im-3", "property": "relaxed structure and formation energy", "method": {"name": "r²SCAN", "program": "dft", "known_error": "On alloys and other crystals with few anions or none in our tests, it missed measured formation enthalpies by 0.05 eV per atom and volumes by 1.5% on average. Its competing phases and elements may have used any of our builds. Put on one zero, their energies agreed within 0.13 meV per atom in nine of ten, but about one magnetic run in fifty ended in another state."}, "notes": ["A learned potential took the relaxation's first steps, and DFT finished it. No distortion of lower symmetry was looked for, except any that an order of spins or orbitals brings, so the crystal may be unstable against one.", "The values with spin–orbit coupling rest on a further run, with no atom moved. All the others leave it out.", "The hull is built from a list of measured and predicted phases of these elements, in the same method. Most of those were relaxed by a learned potential and then loosely by DFT, which in a few left the potential's cell as it was.", "In our tests the cohesive energies of 22 transition metals missed by 0.4 eV per atom on average, and a compound carries its elements' errors in proportion.", "The states at the Fermi level are averaged over about 0.1 eV.", "The formation energy is relative to fcc Pd (ferromagnetic in r²SCAN, unlike the real metal; the moments lower that metal by about 10 meV per Pd atom), tetragonal In and grey Sn.", "Our list of phases has no other structure of this formula, so none was compared.", "r²SCAN puts grey tin, the reference for Sn, about 0.1 eV per atom too far below white tin, the metal (against the real difference in Mehl et al., arXiv:2010.07168). So a metal's formation energy can be about 0.1 eV too high for each Sn atom, as our fit to measured intermetallics also finds, with a wide scatter. That changes its energy above the hull only where elemental Sn is a competing phase."], "values": {"formation_energy_eV_per_atom": -0.158, "energy_above_hull_meV_per_atom": 98, "cohesive_energy_eV_per_atom": 3.57, "band_gap_eV": 0.0, "states_at_fermi_level_per_eV_per_atom": 0.38, "unenhanced_sommerfeld_coefficient_mJ_per_K2_per_mol_of_atoms": 0.89, "density_g_per_cm3": 7.64, "volume_Å3_per_atom": 25.11, "magnetic_order": "none", "formation_energy_with_spin_orbit_eV_per_atom": -0.156, "band_gap_with_spin_orbit_eV": 0.0, "states_at_fermi_level_with_spin_orbit_per_eV_per_atom": 0.39, "dimensions_of_bonding": 3, "is_polar": false, "nearest_neighbours_Å": {"Pd–Sn": 2.67, "In–Sn": 3.56}, "neighbours": {"Pd": "6 Sn at 2.67 Å [octahedron, angles 84 to 96°]", "In": "12 Sn at 3.56 Å [distorted icosahedron]", "Sn": "2 Pd at 2.67 Å (125° apart), 2 Sn at 3.00 and 3.02 Å and 1 In at 3.56 Å"}, "lowest_mixture_of_other_formulas": [{"formula": "PdSn2", "space_group": "Fm-3m", "share_of_atoms": 0.529, "formation_energy_eV_per_atom": -0.338, "structure_is_by_analogy": true}, {"formula": "Sn", "share_of_atoms": 0.294}, {"formula": "PdInSn", "space_group": "F-43m", "share_of_atoms": 0.176, "formation_energy_eV_per_atom": -0.438, "structure_is_from": "Alexandria"}], "energy_above_that_mixture_meV_per_atom": 98}, "structure": {"cell": {"a": 9.486}, "sites": [["Pd", "8c", 0.25, 0.25, 0.25], ["In", "2a", 0, 0, 0], ["Sn", "24g", 0, 0.1581, 0.3407]], "relaxed_in": "r²SCAN", "before_relaxation": {"source": "a calculated one from the Alexandria database", "space_group": "Im-3", "cell": {"a": 9.554}, "sites": [["Pd", "8c", 0.25, 0.25, 0.25], ["In", "2a", 0, 0, 0], ["Sn", "24g", 0, 0.1578, 0.3407]]}}, "notes_on_the_results": {"notes": ["The PdSn₂ in the mixture lies 7 meV per atom below a measured form, which is in space group I4_1/acd (COD 1536200).", "No moments survive from a start with parallel spins."]}, "run_times": {"relaxation_and_ground_state": ["The learned potential PET-MAD, first guess at the structure, which DFT may not use (17 atoms): 10 s on 4 vCPUs (AMD EPYC).", "r²SCAN single point, 2 runs (17 atoms): 17 s (5×5×5 k-mesh, light settings) and 24 s (3×3×3 k-mesh, spin-polarised) on 4 vCPUs (Intel Xeon).", "r²SCAN single point (17 atoms, 5×5×5 k-mesh, spin-polarised, light settings): 9 s on 16 vCPUs (Intel Xeon).", "r²SCAN relaxation, 2 runs (17 atoms, 4 steps): 14 s (5×5×5 k-mesh) and 23 s (6×6×6 k-mesh) on 16 vCPUs (Intel Xeon).", "r²SCAN single point with band energies (17 atoms, 5×5×5 k-mesh, bands at 35 k-points): 15 s on 16 vCPUs (Intel Xeon).", "r²SCAN single point with density of states (17 atoms, 4×4×4 k-mesh, 8×8×8 k-mesh for the density of states): 11 s on 16 vCPUs (Intel Xeon).", "r²SCAN+SOC single point with density of states (17 atoms, 4×4×4 k-mesh, 8×8×8 k-mesh for the density of states): 37 s on 16 vCPUs (Intel Xeon).", "Together these used 32 vCPU-minutes."]}}